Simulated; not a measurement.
{"formula": "Pd2PtAu", "space_group": "R-3m", "property": "magnetic ordering temperature, exchange couplings and magnons", "method": {"name": "r²SCAN linear response, with a classical Monte Carlo", "program": "The DFT code and UppASD 6.0.2"}, "notes": ["The spins are turned slightly, with all the electrons free to relax, and the energy is mapped on E = −Σ J e·e over pairs of unit vectors, so a positive J favours parallel spins.", "The Curie–Weiss temperature is much rougher than an ordering temperature, and can have the wrong sign where couplings compete.", "A coupling's neighbours are the number of such pairs that an atom of its first site has, on average.", "The values leave out spin–orbit coupling."], "caution": "Some of these results are doubtful; see the notes after them.", "structure": {"cell": {"a": 2.803, "c": 27.582}, "sites": [["Pd", "6c", 0, 0, 0.2516], ["Pt", "3a", 0, 0, 0], ["Au", "3b", 0, 0, 0.5]], "relaxed_in": "r²SCAN", "starting_structure": "a calculated one from the Alexandria database"}, "values": {"curie_temperature_K": 148, "mean_field_temperature_K": 217, "curie_weiss_temperature_K": 217, "model_keeps_the_order": true, "magnon_bandwidth_meV": 527, "mean_spins_with_what_they_induce_μB": {"Pd": 0.26, "Pt": 0.33}, "chief_couplings": [{"pair": "Pd–Pt", "distance_Å": 2.78, "neighbours": 3, "J_meV": 4.7}, {"pair": "Pd–Pt", "distance_Å": 3.94, "neighbours": 3, "J_meV": 1.36}, {"pair": "Pd–Pt", "distance_Å": 4.84, "neighbours": 6, "J_meV": 0.31}, {"pair": "Pd–Pt", "distance_Å": 7.48, "neighbours": 6, "J_meV": 0.1}, {"pair": "Pd–Pd", "distance_Å": 2.8, "neighbours": 6, "J_meV": 3.98}, {"pair": "Pd–Pd", "distance_Å": 5.55, "neighbours": 3, "J_meV": 2.24}, {"pair": "Pt–Pt", "distance_Å": 2.8, "neighbours": 6, "J_meV": 5.09}, {"pair": "Pt–Pt", "distance_Å": 8.41, "neighbours": 6, "J_meV": -0.88}]}, "ground_state": {"method": "r²SCAN", "program": "dft", "energy_above_hull_meV_per_atom": 38, "magnetic_order": "ferromagnetic", "kind_of_order_is_decided_in_this_method": false}, "notes_on_the_results": {"notes": ["In this calculation it is a metal.", "All of one atom's couplings add up to: Pd +49.4, Pt +65.8 meV. The model fades them out between 12 and 24 Å, and each sum is of the faded ones, though the chief couplings are given whole.", "In the model this order is stable against every small turn, so no spiral, canting or other order lies lower.", "Moments this small change their size as they turn, which the model leaves out, so the temperatures may be wrong by a factor of two or more.", "The magnons are from linear spin-wave theory without anisotropy, and the stiffness D of ħω = Dq² is 283 meV Å², the geometric mean of three principal values that run from 210 to 330. That is an exchange stiffness A of 1.5 pJ/m. But the long waves depend too much on distant couplings for that to be given as a value. The higher magnons would be broadened by the electrons' spin flips. The model holds these small moments at a fixed size, so its magnons may be far off.", "The response is on a k-mesh of 1,568 points, with a smearing of 0.1 eV.", "A metal's distant couplings converge slowly. In our test on 142 metals of up to 16 atoms, by the force theorem, a k-mesh 1.5 times as fine, with the couplings faded out by 36 Å, changed the mean-field temperature by a median 1%. It changed those stiffnesses and magnon speeds that we would give as values by a median 3%, and one in ten by over 14%, and it reversed the order's stability against small turns in 9 of the metals.", "The remaining notes are on the crystal's structure and ground state.", "The magnetic order is undecided, since the lowest states are too close to rank with confidence. DFT often gives a metal weak moments that the real one lacks, so this one's may not be real.", "The moments vanish in a run with spin–orbit coupling, so the magnetic order that is given may exist only without it."]}, "run_times": {"this_property": ["r²SCAN single point (4 atoms, 256 k-points, spin-polarised, light settings): 6 s on 4 vCPUs (Intel Xeon).", "r²SCAN single point with exchange couplings (4 atoms, 1,568 k-points, spin-polarised): 8.4 min on 8 vCPUs (Intel Xeon).", "UppASD, classical Heisenberg Monte Carlo temperature scan with the model's ground state and spin waves (3 spins and 4,185 couplings per cell, supercells of some thousands of spins): 11 min on 4 vCPUs (AMD EPYC).", "Together these used 1.8 vCPU-hours."]}}